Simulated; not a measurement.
{"title": "On HfF₄(100), one Hf atom takes 1 OiPr in exchange for the surface's halide", "sort": "ligand exchange", "process": "A model of a step in thermal atomic layer etching. Materials and reagents are varied systematically, so this pair needn't be a known or workable etch.", "surface": "HfF₄(100). The reacting atom is one of the top Hf atoms, chosen for its low coordination. It starts with 6 F as neighbours, of which 1 F is terminal.", "notation": "Each energy is that of its equation's right side less the left, so it's negative where energy is released. What isn't in square brackets is a gas. OiPr is isopropoxide.", "series": [{"series": "On fluorides and fluorinated surfaces, a metal atom takes 1 OiPr in exchange for the surface's halide", "what_changes": "the surface", "here": "HfF₄(100)"}, {"series": "On HfF₄(100), one Hf atom takes 1 of an anionic ligand in exchange for the surface's halide", "what_changes": "the ligand", "here": "OiPr"}, {"series": "On HfF₄(100), one Hf atom takes one OiPr after another", "what_changes": "their number", "here": 1}], "method": {"slab": "The slab was cut from the crystal, at r²SCAN+rVV10's lattice, as a stoichiometric and nonpolar one whose ending the learned potential PET-MAD chose. Both its sides were relaxed in r²SCAN+rVV10 before its lowest atoms were held. For this record DFT relaxed all but the 54 held atoms of the slab's 160 (Hf₃₂F₁₂₈), in a periodic cell of 12.51 by 12.51 Å at 104° (1.52 nm²) that is 32.5 Å high.", "dft": "Plane-wave PAW DFT in our DFT code, with a cutoff of 570 eV (around which the plane waves fade out), the Γ point alone, Gaussian smearing of 0.02 eV and a dipole correction. Each gas is one molecule in a box, at the same cutoff. Structures were converged on r²SCAN+rVV10's own forces, to 0.03 eV/Å unless a doubt says otherwise, by our optimiser, in which a learned potential only chooses the next point. Each energy is then a single point with a search for lower electronic states, magnetic ones included. The values in HSE06-D3(BJ), rev-vdW-DF2, RPBE and ωB97M-V are such single points on r²SCAN+rVV10's structures, and not those methods' own minima or saddles. RPBE has no dispersion term, so can put a state that dispersion binds, as it does a large adsorbed molecule, far too high.", "search": "Each changed surface was searched with the potential PET-MAD-S 1.6, learned from r²SCAN without spin, with D3(BJ) added, in 144 to 480 relaxations from random starts, short hot dynamics, ligands placed anew and hops of anions. Only forms in which every ligand is whole and bonded to the reacting atom, and no other metal atom has moved by over 1.6 Å, were counted. Those counts include a deeper search, from new starts and with more moves of anions, for the surface without its Hf atom and 4 F. The vacancy was also searched without the limit on moves, which gained 0.1 eV at most. Molecules' shapes and spins were searched with the learned potential OrbMol-v2. DFT relaxed the lowest one or few of each, and its own lowest is given. A lower form may exist.", "crystal": "The bulk crystal is HfF₄ in the space group C2/c, relaxed in r²SCAN+rVV10, with a 3×3×4 mesh of k-points."}, "known_errors": ["This sort missed our check against the temperatures at which chlorosilanes and TiCl₄ begin to etch fluoride powders, which tests only an order. Over 17 cases, the energy of an atom's whole removal from one flat face in r²SCAN+rVV10 put 28 of 38 like pairs (74%) in the measured order, where the mark was 75% and chance gives 50%. Those cases rest on seven slabs, and no other ligand or sort of surface was tested.", "A search with twice the effort and another seed led DFT to a form of one of the changed surfaces over 0.1 eV lower in 11 of 46 repeated cases (by up to 1.33 eV). Those repeats were made without any deeper search. On halides, slabs with 1.5 to 2.1 times the atoms changed 12 cases' energies by 0.076 eV on average (2.1% of their mean size), and by at most 0.22. VASP, on the same structures and where it found the same total moments, changed 26 cases' energies by 0.035 eV on average (1.3% of their mean size), and by at most 0.18. A finer k-mesh changed 24 cases' energies by 0.007 eV on average (0.2% of their mean size), and by at most 0.08.", "With two or more ligands on the atom, one search alone can miss a far lower form. ", "Molecules and crystals passed our check of the changes between like cases, against measured or tabulated enthalpies, which include the vibrations that these energies lack. r²SCAN+rVV10's mean errors, with their shares of the enthalpies' mean size, were 0.17 eV (5%) for 19 sublimations of halides, 0.10 eV (9%) for 13 gaseous dimers and adducts, 0.31 eV (33%) for 9 gas reactions that each exchange two to four F for Cl (half of it from InF₃ alone) and 0.33 eV (35%) for 4 reactions that form gaseous acetylacetonates. In the first two groups its values mostly lie above the enthalpies. On r²SCAN+rVV10's structures the four shares were 4, 8, 50 and 52% in HSE06-D3(BJ); 11, 10, 39 and 46% in rev-vdW-DF2; 43, 42, 41 and 53% in RPBE; 4, 5, 35 and 24% in ωB97M-V.", "Energies are electronic ones, extrapolated to no smearing, with no zero-point, thermal or entropy terms and no spin–orbit coupling. They hold for this slab and coverage, and the slab's size wasn't varied for this case.", "These are differences between minima. No barrier was calculated, nor any decomposition of the ligands, and each gas is the one written molecule, though some would condense or form larger ones."], "values": [{"quantity": "energy to take up the last ligand from its acid", "definition": "[the starting surface] + iPrOH → [the surface with 1 OiPr on its Hf atom and 1 F fewer] + HF", "eV": {"r²SCAN+rVV10": -0.17, "HSE06-D3(BJ)": -0.24, "rev-vdW-DF2": -0.15, "RPBE": 0.22, "ωB97M-V": -0.2}, "agreement": "The 4 methods with dispersion agree on the sign, and span 0.09 eV, or 53% of r²SCAN+rVV10's value. RPBE, without dispersion, has the opposite sign to r²SCAN+rVV10."}, {"quantity": "energy for the atom to leave with its ligands", "definition": "[the surface with 1 OiPr on its Hf atom and 1 F fewer] → [the surface without its Hf atom and 4 F] + HfF₃(OiPr)", "eV": {"r²SCAN+rVV10": 4.15, "HSE06-D3(BJ)": 3.74, "rev-vdW-DF2": 3.16, "RPBE": 0.99, "ωB97M-V": 4.19}, "agreement": "The 4 methods with dispersion agree on the sign, and span 1.03 eV, or 25% of r²SCAN+rVV10's value. RPBE, without dispersion, has the same sign as r²SCAN+rVV10."}, {"quantity": "energy for the atom to leave as its plain halide", "definition": "[the starting surface] → [the surface without its Hf atom and 4 F] + HfF₄", "eV": {"r²SCAN+rVV10": 3.65, "HSE06-D3(BJ)": 3.23, "rev-vdW-DF2": 2.69, "RPBE": 0.81, "ωB97M-V": 3.69}, "agreement": "The 4 methods with dispersion agree on the sign, and span 1.00 eV, or 27% of r²SCAN+rVV10's value. RPBE, without dispersion, has the same sign as r²SCAN+rVV10."}, {"quantity": "energy of the whole removal from this site", "definition": "[the starting surface] + iPrOH → [the surface without its Hf atom and 4 F] + HfF₃(OiPr) + HF", "eV": {"r²SCAN+rVV10": 3.99, "HSE06-D3(BJ)": 3.5, "rev-vdW-DF2": 3.0, "RPBE": 1.22, "ωB97M-V": 3.99}, "agreement": "The 4 methods with dispersion agree on the sign, and span 0.99 eV, or 25% of r²SCAN+rVV10's value. RPBE, without dispersion, has the same sign as r²SCAN+rVV10."}, {"quantity": "energy of the whole removal from the bulk crystal", "definition": "[one Hf atom's share of the bulk crystal] + iPrOH → HfF₃(OiPr) + HF", "eV": {"r²SCAN+rVV10": 3.07, "HSE06-D3(BJ)": 2.66, "rev-vdW-DF2": 2.29, "RPBE": 0.89, "ωB97M-V": 3.08}, "agreement": "The 4 methods with dispersion agree on the sign, and span 0.79 eV, or 26% of r²SCAN+rVV10's value. RPBE, without dispersion, has the same sign as r²SCAN+rVV10."}], "states": {"about": "All of these are r²SCAN+rVV10's, unless a key names another method. An atom's number is its place in the cell, and a bonded neighbour is any atom within about 1.3 times the sum of the covalent radii. A slab's gap and edges are those of the whole thin slab at its k-points, surface states and underside included, so they aren't the material's own. Where a molecule has no bound empty level, its LUMO is a state of its box. The dipole is the whole cell's, and is positive where its positive end is on top. Numbers differ from state to state. Positions are those of the reacting atom, its ligands and their bonded neighbours, or of the atoms around a vacancy, with the vacuum along +z.", "each": [{"state": "the starting surface", "formula": "Hf₃₂F₁₂₈", "bonded_neighbours_Å": {"Hf30": "F148 1.87, F128 2.01, F134 2.02, F117 2.02, F139 2.04, F109 2.11"}, "bonds_that_tie_it_to_the_surface_Å": {"Hf30": [2.01, 2.02, 2.02, 2.04, 2.11]}, "bader_charges_e": {"Hf30": 2.91}, "gap_eV": {"r²SCAN+rVV10": 6.05, "HSE06-D3(BJ)": 7.61}, "band_edges_from_the_vacuum_eV": {"r²SCAN+rVV10": {"highest_filled": -10.83, "lowest_empty": -4.78}, "HSE06-D3(BJ)": {"highest_filled": -11.99, "lowest_empty": -4.38}}, "dipole_e_Å": 0.0, "positions_Å": "Hf30 4.20 6.51 17.83; F109 5.38 6.00 16.17; F117 4.10 4.52 18.15; F128 5.95 7.34 18.35; F134 3.69 8.34 17.14; F139 2.76 6.08 16.46; F148 3.32 6.80 19.46"}, {"state": "the surface with 1 OiPr on its Hf atom and 1 F fewer", "formula": "Hf₃₂C₃H₇OF₁₂₇", "other_starts_relaxed_by_dft_lie_higher_by_eV": [0.01, 0.03, 0.16], "bonded_neighbours_Å": {"Hf30": "O160 1.85, F128 2.03, F147 2.04, F117 2.05, F138 2.06, F109 2.13"}, "bonds_that_tie_it_to_the_surface_Å": {"Hf30": [2.03, 2.04, 2.05, 2.06, 2.13]}, "ligands'_bonds_to_metal_atoms_Å": ["OiPr: O160–Hf30 1.85"], "rise_from_its_starting_place_Å": 0.02, "bader_charges_e": {"Hf30": 2.83, "O160": -1.18, "sum over the ligands": -0.49}, "gap_eV": {"r²SCAN+rVV10": 4.05, "HSE06-D3(BJ)": 5.22}, "band_edges_from_the_vacuum_eV": {"r²SCAN+rVV10": {"highest_filled": -8.17, "lowest_empty": -4.12}, "HSE06-D3(BJ)": {"highest_filled": -8.94, "lowest_empty": -3.72}}, "dipole_e_Å": 0.56, "positions_Å": "Hf30 4.20 6.52 17.86; F109 5.39 5.99 16.17; F117 4.12 4.48 18.10; F128 5.98 7.36 18.34; F138 2.74 6.07 16.47; F147 3.70 8.34 17.10; O160 3.36 6.77 19.49; C161 2.76 6.82 20.79; C162 2.93 5.46 21.45; C163 1.32 7.23 20.63; H164 3.32 7.58 21.34; H165 2.38 4.70 20.89; H166 2.54 5.49 22.46; H167 3.98 5.18 21.50; H168 0.77 6.48 20.06; H169 1.25 8.19 20.13; H170 0.85 7.33 21.61"}, {"state": "iPrOH", "formula": "C₃H₈O", "bonded_neighbours_Å": {"H1": "O2 0.96"}, "bader_charges_e": {"H1": 0.55, "O2": -1.11}}, {"state": "HF", "formula": "HF", "bonded_neighbours_Å": {"H1": "F2 0.92"}, "bader_charges_e": {"H1": 0.72, "F2": -0.72}}, {"state": "the surface without its Hf atom and 4 F", "formula": "Hf₃₁F₁₂₄", "other_starts_relaxed_by_dft_lie_higher_by_eV": [0.05, 0.13, 0.31], "bonded_neighbours_Å": {"F136": "Hf30 1.91", "F115": "Hf24 1.88", "Hf21": "F126 1.88, F138 1.89, F108 2.01, F109 2.11, F125 2.13, F112 2.14", "Hf24": "F115 1.88, F140 1.89, F141 2.03, F116 2.07, F121 2.11, F130 2.13", "Hf29": "F143 1.86, F129 2.03, F123 2.05, F128 2.06, F127 2.06, F137 2.08", "Hf22": "F52 2.02, F50 2.03, F112 2.04, F53 2.04, F45 2.08, F118 2.08, F111 2.09", "F126": "Hf21 1.88", "Hf25": "F139 1.88, F131 1.91, F122 2.13, F141 2.14, F117 2.15, F114 2.16, F108 2.20"}, "gap_eV": {"r²SCAN+rVV10": 5.8, "HSE06-D3(BJ)": 7.39}, "dipole_e_Å": -0.1, "positions_Å": "Hf21 -1.84 -3.47 17.81; Hf22 -2.16 -6.42 15.01; Hf24 2.93 2.53 17.92; Hf25 -0.41 0.39 17.89; Hf29 2.57 10.26 16.90; F115 2.97 4.06 19.01; F126 -1.27 -4.56 19.22; F136 2.88 6.15 16.21"}, {"state": "HfF₃(OiPr)", "formula": "HfC₃H₇OF₃", "bonded_neighbours_Å": {"Hf1": "O5 1.88, F4 1.90, F2 1.90, F3 1.90"}, "bader_charges_e": {"Hf1": 2.73, "F2": -0.71, "F3": -0.71, "F4": -0.71, "O5": -1.25}, "homo_lumo_gap_eV": {"r²SCAN+rVV10": 6.95, "HSE06-D3(BJ)": 7.55}, "positions_Å": "Hf1 11.14 8.70 8.43; F2 11.37 9.72 10.02; F3 12.55 7.44 8.28; F4 11.16 9.87 6.94; O5 9.49 7.80 8.50; C6 8.20 7.20 8.52; C7 7.52 7.44 7.19; C8 7.42 7.75 9.69; H9 8.36 6.12 8.66; H10 7.37 8.51 7.03; H11 8.12 7.05 6.37; H12 6.55 6.95 7.17; H13 7.95 7.58 10.63; H14 6.44 7.26 9.76; H15 7.26 8.82 9.57"}, {"state": "HfF₄", "formula": "HfF₄", "bonded_neighbours_Å": {"Hf1": "F5 1.89, F2 1.89, F4 1.89, F3 1.89"}, "bader_charges_e": {"Hf1": 2.78, "F5": -0.69}}]}, "run_times": ["r²SCAN+rVV10 relaxation in our DFT code, with the learned potential PET-MAD choosing the steps, 13 runs (155 to 170 atoms): 59 to 443 s each on 16 vCPUs (AMD EPYC, Intel Xeon).", "r²SCAN+rVV10 single point in our DFT code, with a search for lower electronic states, 13 runs (155 to 170 atoms): 144 to 530 s each on 16 vCPUs (AMD EPYC, Intel Xeon).", "search for low forms with the learned potential PET-MAD and D3(BJ), 3 runs (155 to 170 atoms): 2,435 to 5,680 s each on 16 vCPUs (AMD EPYC, Intel Xeon).", "search for low forms with the learned potential PET-MAD and D3(BJ), 3 runs (155 to 160 atoms): 2,916 to 3,122 s each on 32 vCPUs (AMD EPYC).", "rev-vdW-DF2 single point in our DFT code, with a search for lower electronic states, 4 runs (155 to 170 atoms): 68 to 198 s each on 16 vCPUs (AMD EPYC, AMD EPYC 9755).", "RPBE single point in our DFT code, with a search for lower electronic states, 4 runs (155 to 170 atoms): 55 to 161 s each on 16 vCPUs (AMD EPYC, AMD EPYC 9755).", "HSE06-D3(BJ) single point in our DFT code, with a search for lower electronic states, 2 runs (155 to 160 atoms): 26 to 29 s each on one H200.", "ωB97M-V single point in our DFT code, with a search for lower electronic states, 2 runs (155 to 160 atoms): 72 to 75 s each on one H200.", "HSE06-D3(BJ) single point in our DFT code, with a search for lower electronic states, 2 runs (155 to 170 atoms): 26 to 28 s each on one H100.", "ωB97M-V single point in our DFT code, with a search for lower electronic states, 2 runs (155 to 170 atoms): 77 to 86 s each on one H100.", "search for a molecule's low forms with the learned potential OrbMol-v2, 4 runs (2 to 15 atoms): 16 to 28 s each on 8 vCPUs (AMD EPYC, Intel Xeon).", "r²SCAN+rVV10 relaxation of a molecule in our DFT code, with the learned potential OrbMol-v2 choosing the steps, 4 runs (2 to 15 atoms): 12 to 69 s each on 16 vCPUs (AMD EPYC, Intel Xeon).", "r²SCAN+rVV10 single point of a molecule in our DFT code, with a search for lower electronic states, 3 runs (2 to 12 atoms): 32 to 57 s each on 8 vCPUs (AMD EPYC).", "rev-vdW-DF2 single point of a molecule in our DFT code, with a search for lower electronic states, 3 runs (2 to 12 atoms): 18 to 24 s each on 8 vCPUs (AMD EPYC).", "RPBE single point of a molecule in our DFT code, with a search for lower electronic states, 3 runs (2 to 12 atoms): 9 to 14 s each on 8 vCPUs (AMD EPYC).", "HSE06-D3(BJ) single point of a molecule in our DFT code, with a search for lower electronic states, 2 runs (2 to 12 atoms): 19 to 32 s each on 8 vCPUs (AMD EPYC).", "a run of our DFT code that needed more memory (12 atoms): 41 s on 8 vCPUs (AMD EPYC).", "ωB97M-V single point of a molecule in our DFT code, with a search for lower electronic states (12 atoms): 16 s on one H200.", "ωB97M-V single point of a molecule in our DFT code, with a search for lower electronic states (2 atoms): 66 s on 8 vCPUs (AMD EPYC).", "r²SCAN+rVV10 single point of a molecule in our DFT code, with a search for lower electronic states (15 atoms): 79 s on 16 vCPUs (AMD EPYC 9755).", "rev-vdW-DF2 single point of a molecule in our DFT code, with a search for lower electronic states (15 atoms): 34 s on 16 vCPUs (Intel Xeon 6975P-C).", "RPBE single point of a molecule in our DFT code, with a search for lower electronic states (15 atoms): 27 s on 16 vCPUs (AMD EPYC 9755).", "HSE06-D3(BJ) single point of a molecule in our DFT code, with a search for lower electronic states (15 atoms): 12 s on one H100.", "ωB97M-V single point of a molecule in our DFT code, with a search for lower electronic states, 2 runs (5 to 15 atoms): 17 to 19 s each on one H100.", "HSE06-D3(BJ) single point of a molecule in our DFT code, with a search for lower electronic states (5 atoms): 11 s on one H200.", "r²SCAN+rVV10 single point of the bulk crystal in our DFT code, with a search for lower electronic states (30 atoms): 32 s on 16 vCPUs (AMD EPYC).", "rev-vdW-DF2 single point of the bulk crystal in our DFT code, with a search for lower electronic states (30 atoms): 13 s on 16 vCPUs (AMD EPYC).", "RPBE single point of the bulk crystal in our DFT code, with a search for lower electronic states (30 atoms): 12 s on 16 vCPUs (AMD EPYC).", "HSE06-D3(BJ) single point of the bulk crystal in our DFT code, with a search for lower electronic states (30 atoms): 26 s on one H200.", "ωB97M-V single point of the bulk crystal in our DFT code, with a search for lower electronic states (30 atoms): 43 s on one H200."]}